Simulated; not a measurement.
{"material": "amorphous Al₀.₆P₀.₄O₁.₁₆N₀.₅ on 4H-SiC", "family": "amorphous insulators on GaN and silicon carbide", "design": {"channel": "4H-SiC", "host": "Al", "guest": "P", "share": 0.4, "nitrogen": 0.3}, "what": "one periodic stack of amorphous Al₀.₆P₀.₄O₁.₁₆N₀.₅ and 4H-SiC(0001), with two interfaces", "formula": "Al27C120H24N25O60P18Si120", "method": "Quenched from the melt with the learned potential PET-MAD, and partly relaxed in r²SCAN with the channel's inner planes held. The barriers use this stack's line-up, HSE06 edges for the channel, and dielectric-dependent PBE0 edges for the vibrating glass. The channel is two mirrored halves, whose backs are capped with hydrogen and face each other across a gap.", "check_against_measurements": {"summary": "Barriers for holes were compared with 18 photoemission values from three groups, mostly of simple oxides on GaN. A change of insulator within one group's values was 0.63 eV off, against 1.03 eV for predicting no change, but among the metal oxides alone it was hardly better than predicting no change. Barriers for electrons failed the same check (1.6 eV off, no better than no change), and oxynitrides, the interface's own dipole and the other properties are unchecked.", "properties": {"barrier for holes": {"bar": "missed, with an error in a change of 0.63 eV, where 0.5 was allowed and predicting no change gives 1.03", "least_change_taken_as_resolved": "0.65 eV"}}, "failed": {"barrier for electrons": "an error in a change of 1.63 eV, against a bar of 0.50 and 1.60 for predicting no change"}}, "known_limit": "Against 12 measured cases on GaN and SiC, ten of this method's conduction edges were within about 0.8 eV, as often high as low. MgO's was about 3 eV too low, and that of an oxide of Al and Ti 1.5 eV too high. So a change in the barrier for electrons between insulators was no better than predicting none.", "caveats": ["By our own rule, a cell is partly crystallised if its cations' strongest Bragg peak is over half a perfect crystal's. Glassy ones have 0.15 to 0.4 of it, and some lie between.", "The hybrid's gaps of these glasses can miss those of real films by about 2 eV either way. Silica's is 9.9 eV against a measured 8.9 (Afanas'ev and Stesmans, 2000), and MgO's barriers on GaN are 2.3 eV for holes and 0.1 for electrons, against a measured 1.2 and 2.8 (Supardan and colleagues, 2019)."], "against_photoemission": "This very pair wasn't compared. In the check's Al₂O₃ on 4H-SiC, the insulator's conduction edge over the channel's valence edge is 0.82 eV below one group's measured value, and the barrier for holes is 0.71 eV above one group's measured value. Nitrogen moves the valence edge, and this design may miss by another amount.", "quench_ps": 13.8, "partly_crystallised": false, "strongest_bragg_peak_of_the_cations": 0.215, "barriers_ev": {"electrons": 1.402, "holes": 2.213}, "r2scan_gap_at_one_k_point_ev": 1.07, "largest_force_left_ev_angstrom": 0.071, "structure_from_learned_potential": {"lattice_angstrom": [[9.228, 5.328, 0.0], [-9.228, 5.328, 0.0], [0.0, 0.0, 46.27]], "sites_fractional": [["Si", 0.002, 0.5034, 0.5918], ["Si", 0.1698, 0.8382, 0.5907], ["Si", 0.0024, 0.9998, 0.5918], ["Si", 0.1654, 0.3335, 0.594], ["Si", 0.3318, 0.6695, 0.5891], ["Si", 0.3276, 0.1634, 0.5904], ["Si", 0.501, 0.5022, 0.5933], ["Si", 0.6592, 0.8449, 0.5944], ["Si", 0.4956, 0.0057, 0.592], ["Si", 0.6713, 0.3443, 0.5955], ["Si", 0.8359, 0.6757, 0.5923], ["Si", 0.8387, 0.1664, 0.5923], ["C", 0.1665, 0.6696, 0.577], ["C", 0.3334, 0.0031, 0.5764], ["C", 0.1653, 0.1694, 0.5784], ["C", 0.3335, 0.5003, 0.5794], ["C", 0.4973, 0.8395, 0.5779], ["C", 0.4999, 0.3338, 0.5802], ["C", 0.6653, 0.6747, 0.5809], ["C", 0.832, 0.9986, 0.5788], ["C", 0.6696, 0.172, 0.5816], ["C", 0.8327, 0.5052, 0.5791], ["C", 0.0018, 0.8351, 0.5776], ["C", 0.0006, 0.3341, 0.579], ["Si", 0.1661, 0.6672, 0.5371], ["Si", 0.3332, 0.0001, 0.5368], ["Si", 0.1662, 0.1673, 0.5378], ["Si", 0.3332, 0.4991, 0.5381], ["Si", 0.5, 0.8348, 0.5374], ["Si", 0.5006, 0.3336, 0.5384], ["Si", 0.6664, 0.6686, 0.5387], ["Si", 0.8327, 0.999, 0.538], ["Si", 0.6674, 0.1684, 0.5388], ["Si", 0.8328, 0.5007, 0.5382], ["Si", 0.0002, 0.8331, 0.5374], ["Si", 0.0001, 0.333, 0.5381], ["C", 0.1667, 0.5, 0.5244], ["C", 0.3333, 0.8333, 0.5244], ["C", 0.1667, 1.0, 0.5244], ["C", 0.3333, 0.3333, 0.5244], ["C", 0.5, 0.6667, 0.5244], ["C", 0.5, 0.1667, 0.5244], ["C", 0.6667, 0.5, 0.5244], ["C", 0.8333, 0.8333, 0.5244], ["C", 0.6667, 1.0, 0.5244], ["C", 0.8333, 0.3333, 0.5244], ["C", 0.0, 0.6667, 0.5244], ["C", 0.0, 0.1667, 0.5244], ["Si", 0.1667, 0.5, 0.4834], ["Si", 0.3333, 0.8333, 0.4834], ["Si", 0.1667, 1.0, 0.4834], ["Si", 0.3333, 0.3333, 0.4834], ["Si", 0.5, 0.6667, 0.4834], ["Si", 0.5, 0.1667, 0.4834], ["Si", 0.6667, 0.5, 0.4834], ["Si", 0.8333, 0.8333, 0.4834], ["Si", 0.6667, 1.0, 0.4834], ["Si", 0.8333, 0.3333, 0.4834], ["Si", 0.0, 0.6667, 0.4834], ["Si", 0.0, 0.1667, 0.4834], ["C", 0.1667, 0.6667, 0.4698], ["C", 0.3333, 0.0, 0.4698], ["C", 0.1667, 0.1667, 0.4698], ["C", 0.3333, 0.5, 0.4698], ["C", 0.5, 0.8333, 0.4698], ["C", 0.5, 0.3333, 0.4698], ["C", 0.6667, 0.6667, 0.4698], ["C", 0.8333, 0.0, 0.4698], ["C", 0.6667, 0.1667, 0.4698], ["C", 0.8333, 0.5, 0.4698], ["C", 0.0, 0.8333, 0.4698], ["C", 0.0, 0.3333, 0.4698], ["Si", 0.1667, 0.6667, 0.429], ["Si", 0.3333, 0.0, 0.429], ["Si", 0.1667, 0.1667, 0.429], ["Si", 0.3333, 0.5, 0.429], ["Si", 0.5, 0.8333, 0.429], ["Si", 0.5, 0.3333, 0.429], ["Si", 0.6667, 0.6667, 0.429], ["Si", 0.8333, 0.0, 0.429], ["Si", 0.6667, 0.1667, 0.429], ["Si", 0.8333, 0.5, 0.429], ["Si", 0.0, 0.8333, 0.429], ["Si", 0.0, 0.3333, 0.429], ["C", 1.0, 0.5, 0.4155], ["C", 0.1667, 0.8333, 0.4155], ["C", 0.0, 0.0, 0.4155], ["C", 0.1667, 0.3333, 0.4155], ["C", 0.3333, 0.6667, 0.4155], ["C", 0.3333, 0.1667, 0.4155], ["C", 0.5, 0.5, 0.4155], ["C", 0.6667, 0.8333, 0.4155], ["C", 0.5, 1.0, 0.4155], ["C", 0.6667, 0.3333, 0.4155], ["C", 0.8333, 0.6667, 0.4155], ["C", 0.8333, 0.1667, 0.4155], ["Si", 1.0, 0.5, 0.3746], ["Si", 0.1667, 0.8333, 0.3746], ["Si", 0.0, 0.0, 0.3746], ["Si", 0.1667, 0.3333, 0.3746], ["Si", 0.3333, 0.6667, 0.3746], ["Si", 0.3333, 0.1667, 0.3746], ["Si", 0.5, 0.5, 0.3746], ["Si", 0.6667, 0.8333, 0.3746], ["Si", 0.5, 1.0, 0.3746], ["Si", 0.6667, 0.3333, 0.3746], ["Si", 0.8333, 0.6667, 0.3746], ["Si", 0.8333, 0.1667, 0.3746], ["C", 0.1667, 0.6667, 0.361], ["C", 0.3333, 0.0, 0.361], ["C", 0.1667, 0.1667, 0.361], ["C", 0.3333, 0.5, 0.361], ["C", 0.5, 0.8333, 0.361], ["C", 0.5, 0.3333, 0.361], ["C", 0.6667, 0.6667, 0.361], ["C", 0.8333, 0.0, 0.361], ["C", 0.6667, 0.1667, 0.361], ["C", 0.8333, 0.5, 0.361], ["C", 0.0, 0.8333, 0.361], ["C", 0.0, 0.3333, 0.361], ["H", 0.1667, 0.6667, 0.3378], ["H", 0.3333, 0.0, 0.3378], ["H", 0.1667, 0.1667, 0.3378], ["H", 0.3333, 0.5, 0.3378], ["H", 0.5, 0.8333, 0.3378], ["H", 0.5, 0.3333, 0.3378], ["H", 0.6667, 0.6667, 0.3378], ["H", 0.8333, 0.0, 0.3378], ["H", 0.6667, 0.1667, 0.3378], ["H", 0.8333, 0.5, 0.3378], ["H", 0.0, 0.8333, 0.3378], ["H", 0.0, 0.3333, 0.3378], ["Si", 0.9923, 0.4967, 0.9994], ["Si", 0.1679, 0.8295, 0.999], ["Si", 0.001, 0.0002, 0.9988], ["Si", 0.1652, 0.3298, 0.002], ["Si", 0.3314, 0.6694, 0.0027], ["Si", 0.3349, 0.1656, 0.0002], ["Si", 0.4993, 0.4967, 0.0001], ["Si", 0.6645, 0.8298, 0.0014], ["Si", 0.5105, 0.0006, 1.0], ["Si", 0.6673, 0.334, 0.9994], ["Si", 0.8237, 0.6617, 0.9979], ["Si", 0.8377, 0.1662, 0.0018], ["C", 0.1618, 0.6633, 0.0138], ["C", 0.3358, 0.9972, 0.0119], ["C", 0.167, 0.1647, 0.0144], ["C", 0.3324, 0.4991, 0.0127], ["C", 0.4999, 0.8314, 0.0152], ["C", 0.5002, 0.3325, 0.0138], ["C", 0.6625, 0.6634, 0.0142], ["C", 0.8328, 0.9969, 0.0139], ["C", 0.6716, 0.1695, 0.0138], ["C", 0.8311, 0.5012, 0.0137], ["C", 0.9992, 0.8307, 0.0107], ["C", 0.0017, 0.3348, 0.0142], ["Si", 0.1651, 0.6662, 0.0546], ["Si", 0.3336, 0.9993, 0.0538], ["Si", 0.1664, 0.166, 0.0547], ["Si", 0.3334, 0.4997, 0.0546], ["Si", 0.5003, 0.8334, 0.0552], ["Si", 0.5006, 0.3336, 0.0544], ["Si", 0.666, 0.6655, 0.0546], ["Si", 0.8332, 0.9994, 0.0546], ["Si", 0.6677, 0.1675, 0.0544], ["Si", 0.8328, 0.5005, 0.0541], ["Si", 0.9999, 0.8326, 0.0533], ["Si", 0.0001, 0.3338, 0.0549], ["C", 0.1667, 0.5, 0.0679], ["C", 0.3333, 0.8333, 0.0679], ["C", 0.1667, 1.0, 0.0679], ["C", 0.3333, 0.3333, 0.0679], ["C", 0.5, 0.6667, 0.0679], ["C", 0.5, 0.1667, 0.0679], ["C", 0.6667, 0.5, 0.0679], ["C", 0.8333, 0.8333, 0.0679], ["C", 0.6667, 1.0, 0.0679], ["C", 0.8333, 0.3333, 0.0679], ["C", 0.0, 0.6667, 0.0679], ["C", 0.0, 0.1667, 0.0679], ["Si", 0.1667, 0.5, 0.1088], ["Si", 0.3333, 0.8333, 0.1088], ["Si", 0.1667, 1.0, 0.1088], ["Si", 0.3333, 0.3333, 0.1088], ["Si", 0.5, 0.6667, 0.1088], ["Si", 0.5, 0.1667, 0.1088], ["Si", 0.6667, 0.5, 0.1088], ["Si", 0.8333, 0.8333, 0.1088], ["Si", 0.6667, 1.0, 0.1088], ["Si", 0.8333, 0.3333, 0.1088], ["Si", 0.0, 0.6667, 0.1088], ["Si", 0.0, 0.1667, 0.1088], ["C", 0.1667, 0.6667, 0.1225], ["C", 0.3333, 0.0, 0.1225], ["C", 0.1667, 0.1667, 0.1225], ["C", 0.3333, 0.5, 0.1225], ["C", 0.5, 0.8333, 0.1225], ["C", 0.5, 0.3333, 0.1225], ["C", 0.6667, 0.6667, 0.1225], ["C", 0.8333, 0.0, 0.1225], ["C", 0.6667, 0.1667, 0.1225], ["C", 0.8333, 0.5, 0.1225], ["C", 0.0, 0.8333, 0.1225], ["C", 0.0, 0.3333, 0.1225], ["Si", 0.1667, 0.6667, 0.1633], ["Si", 0.3333, 0.0, 0.1633], ["Si", 0.1667, 0.1667, 0.1633], ["Si", 0.3333, 0.5, 0.1633], ["Si", 0.5, 0.8333, 0.1633], ["Si", 0.5, 0.3333, 0.1633], ["Si", 0.6667, 0.6667, 0.1633], ["Si", 0.8333, 0.0, 0.1633], ["Si", 0.6667, 0.1667, 0.1633], ["Si", 0.8333, 0.5, 0.1633], ["Si", 0.0, 0.8333, 0.1633], ["Si", 0.0, 0.3333, 0.1633], ["C", 1.0, 0.5, 0.1767], ["C", 0.1667, 0.8333, 0.1767], ["C", 0.0, 0.0, 0.1767], ["C", 0.1667, 0.3333, 0.1767], ["C", 0.3333, 0.6667, 0.1767], ["C", 0.3333, 0.1667, 0.1767], ["C", 0.5, 0.5, 0.1767], ["C", 0.6667, 0.8333, 0.1767], ["C", 0.5, 1.0, 0.1767], ["C", 0.6667, 0.3333, 0.1767], ["C", 0.8333, 0.6667, 0.1767], ["C", 0.8333, 0.1667, 0.1767], ["Si", 1.0, 0.5, 0.2177], ["Si", 0.1667, 0.8333, 0.2177], ["Si", 0.0, 0.0, 0.2177], ["Si", 0.1667, 0.3333, 0.2177], ["Si", 0.3333, 0.6667, 0.2177], ["Si", 0.3333, 0.1667, 0.2177], ["Si", 0.5, 0.5, 0.2177], ["Si", 0.6667, 0.8333, 0.2177], ["Si", 0.5, 1.0, 0.2177], ["Si", 0.6667, 0.3333, 0.2177], ["Si", 0.8333, 0.6667, 0.2177], ["Si", 0.8333, 0.1667, 0.2177], ["C", 0.1667, 0.6667, 0.2313], ["C", 0.3333, 0.0, 0.2313], ["C", 0.1667, 0.1667, 0.2313], ["C", 0.3333, 0.5, 0.2313], ["C", 0.5, 0.8333, 0.2313], ["C", 0.5, 0.3333, 0.2313], ["C", 0.6667, 0.6667, 0.2313], ["C", 0.8333, 0.0, 0.2313], ["C", 0.6667, 0.1667, 0.2313], ["C", 0.8333, 0.5, 0.2313], ["C", 0.0, 0.8333, 0.2313], ["C", 0.0, 0.3333, 0.2313], ["H", 0.1667, 0.6667, 0.2544], ["H", 0.3333, 0.0, 0.2544], ["H", 0.1667, 0.1667, 0.2544], ["H", 0.3333, 0.5, 0.2544], ["H", 0.5, 0.8333, 0.2544], ["H", 0.5, 0.3333, 0.2544], ["H", 0.6667, 0.6667, 0.2544], ["H", 0.8333, 0.0, 0.2544], ["H", 0.6667, 0.1667, 0.2544], ["H", 0.8333, 0.5, 0.2544], ["H", 0.0, 0.8333, 0.2544], ["H", 0.0, 0.3333, 0.2544], ["N", 0.0543, 0.7991, 0.8355], ["O", 0.1161, 0.0116, 0.8701], ["O", 0.5011, 0.6942, 0.9241], ["P", 0.874, 0.0281, 0.7421], ["P", 0.2596, 0.7487, 0.9443], ["Al", 0.3134, 0.5629, 0.8488], ["Al", 0.3416, 0.641, 0.904], ["O", 0.1792, 0.8106, 0.9618], ["N", 0.193, 0.0783, 0.8157], ["O", 0.8332, 0.0925, 0.7168], ["P", 0.251, 0.2231, 0.7964], ["Al", 0.8673, 0.766, 0.8279], ["N", 0.4754, 0.1658, 0.7234], ["Al", 0.9333, 0.6071, 0.7826], ["N", 0.3924, 0.2787, 0.7786], ["O", 0.4707, 0.0197, 0.6277], ["O", 0.9203, 0.9586, 0.8326], ["Al", 0.1545, 0.3243, 0.6658], ["Al", 0.6208, 0.3575, 0.7134], ["N", 0.9772, 0.7706, 0.6829], ["N", 0.8454, 0.8632, 0.7408], ["O", 0.8163, 0.669, 0.7941], ["N", 0.3484, 0.965, 0.776], ["N", 0.0984, 0.2207, 0.8517], ["N", 0.1627, 0.3034, 0.7972], ["P", 0.4837, 0.5358, 0.6889], ["O", 0.4864, 0.49, 0.963], ["O", 0.2398, 0.477, 0.884], ["O", 0.8111, 0.507, 0.9112], ["O", 0.0314, 0.3726, 0.6831], ["O", 0.0102, 0.9867, 0.626], ["O", 0.5767, 0.0218, 0.8404], ["Al", 0.8488, 0.2385, 0.6953], ["N", 0.6859, 0.3871, 0.6331], ["Al", 0.4036, 0.8865, 0.8568], ["Al", 0.8684, 0.5393, 0.6445], ["N", 0.9937, 0.1915, 0.9179], ["O", 0.7102, 0.9972, 0.9182], ["O", 0.1321, 0.4657, 0.8337], ["P", 0.1672, 0.1567, 0.7184], ["N", 0.8945, 0.2379, 0.8177], ["N", 0.8836, 0.4267, 0.7697], ["Al", 0.762, 0.1197, 0.8431], ["Al", 0.6399, 0.6622, 0.944], ["O", 0.1102, 0.7387, 0.781], ["Al", 0.9834, 0.8265, 0.7201], ["N", 0.0062, 0.0247, 0.9624], ["O", 0.5657, 0.8549, 0.7912], ["O", 0.9751, 0.4879, 0.9645], ["Al", 0.3412, 0.3198, 0.9471], ["P", 0.6269, 0.6124, 0.8536], ["Al", 0.821, 0.4113, 0.9417], ["O", 0.5425, 0.6181, 0.7725], ["N", 0.1949, 0.8543, 0.6283], ["O", 0.313, 0.8745, 0.7196], ["O", 0.1622, 0.3239, 0.6287], ["P", 0.3368, 0.0223, 0.7086], ["N", 0.9992, 0.7579, 0.8932], ["N", 0.1782, 0.0109, 0.7211], ["O", 0.3973, 0.7304, 0.8694], ["P", 0.759, 0.0135, 0.6495], ["P", 0.0062, 0.162, 0.9522], ["O", 0.6725, 0.3382, 0.9648], ["O", 0.7838, 0.6498, 0.9639], ["Al", 0.5624, 0.8811, 0.941], ["N", 0.8069, 0.3729, 0.7137], ["O", 0.5132, 0.4996, 0.6288], ["O", 0.672, 0.7323, 0.8321], ["P", 0.105, 0.8482, 0.8683], ["O", 0.332, 0.4465, 0.676], ["Al", 0.1592, 0.2907, 0.8919], ["O", 0.6201, 0.1556, 0.7848], ["P", 0.4592, 0.6936, 0.7861], ["P", 0.3253, 0.0061, 0.6414], ["Al", 0.73, 0.6639, 0.7575], ["O", 0.1172, 0.1711, 0.6882], ["O", 0.3887, 0.8583, 0.9259], ["O", 0.1603, 0.3112, 0.9642], ["O", 0.3064, 0.1267, 0.6256], ["O", 0.5472, 0.996, 0.9668], ["O", 0.3437, 0.6788, 0.7648], ["P", 0.0779, 0.0654, 0.8419], ["P", 0.9228, 0.4901, 0.7367], ["O", 0.8491, 0.6896, 0.6286], ["P", 0.535, 0.3742, 0.6478], ["O", 0.4744, 0.5612, 0.721], ["O", 0.3279, 0.6888, 0.9671], ["O", 0.8549, 0.1407, 0.6275], ["O", 0.8316, 0.1519, 0.8764], ["Al", 0.4494, 0.7357, 0.6533], ["N", 0.0111, 0.5185, 0.6275], ["N", 0.9978, 0.6471, 0.6735], ["O", 0.7932, 0.2645, 0.9194], ["O", 0.2638, 0.8962, 0.8754], ["O", 0.3955, 0.6118, 0.8141], ["O", 0.2961, 0.2977, 0.7277], ["O", 0.8306, 0.0814, 0.769], ["O", 0.732, 0.69, 0.9095], ["Al", 0.1621, 0.6815, 0.6433], ["O", 0.8395, 0.9502, 0.666], ["O", 0.3389, 0.1801, 0.9656], ["O", 0.3271, 0.6762, 0.6243], ["N", 0.092, 0.585, 0.7308], ["O", 0.72, 0.1018, 0.6705], ["O", 0.0492, 0.1314, 0.7421], ["O", 0.6236, 0.4658, 0.7444], ["Al", 0.2064, 0.8859, 0.8057], ["O", 0.2735, 0.6797, 0.6733], ["P", 0.8249, 0.1494, 0.9094], ["Al", 0.107, 0.5719, 0.6926], ["Al", 0.494, 0.9718, 0.8], ["P", 0.8344, 0.6425, 0.896], ["O", 0.2948, 0.2934, 0.9121], ["Al", 0.8117, 0.2347, 0.7817], ["P", 0.0657, 0.308, 0.8244], ["O", 0.181, 0.625, 0.9229], ["O", 0.654, 0.8144, 0.9658], ["O", 0.473, 0.5153, 0.8606], ["O", 0.3341, 0.8489, 0.8227], ["O", 0.551, 0.6855, 0.6746], ["N", 0.344, 0.0282, 0.6743], ["O", 0.8936, 0.6439, 0.7421], ["Al", 0.9305, 0.8538, 0.6525], ["Al", 0.2516, 0.7761, 0.7537], ["N", 0.583, 0.4574, 0.6821], ["Al", 0.4429, 0.4331, 0.7498], ["Al", 0.4632, 0.1485, 0.764], ["N", 0.7674, 0.6067, 0.8612], ["N", 0.6287, 0.8799, 0.6312], ["O", 0.8798, 0.1801, 0.9663]]}, "structure_after_r2scan": {"lattice_angstrom": [[9.228, 5.328, 0.0], [-9.228, 5.328, 0.0], [0.0, 0.0, 46.27]], "sites_fractional": [["Si", 0.0014, 0.5021, 0.5918], ["Si", 0.1698, 0.8372, 0.5906], ["Si", 0.0021, 0.999, 0.5916], ["Si", 0.1661, 0.3326, 0.5937], ["Si", 0.3313, 0.6676, 0.5891], ["Si", 0.3277, 0.1622, 0.5905], ["Si", 0.5007, 0.5005, 0.5932], ["Si", 0.6586, 0.8413, 0.5936], ["Si", 0.4956, 0.0038, 0.5919], ["Si", 0.6709, 0.3426, 0.5955], ["Si", 0.8357, 0.6743, 0.592], ["Si", 0.8379, 0.1643, 0.5921], ["C", 0.1663, 0.6683, 0.5771], ["C", 0.3337, 0.0023, 0.5765], ["C", 0.1657, 0.1683, 0.5783], ["C", 0.334, 0.4996, 0.5793], ["C", 0.4964, 0.8374, 0.5778], ["C", 0.4994, 0.3325, 0.5801], ["C", 0.6651, 0.6722, 0.5806], ["C", 0.8317, 0.9973, 0.5785], ["C", 0.6695, 0.1705, 0.5816], ["C", 0.8325, 0.5037, 0.5789], ["C", 0.0017, 0.8341, 0.5776], ["C", 0.0003, 0.3328, 0.5791], ["Si", 0.1661, 0.6671, 0.5372], ["Si", 0.3332, 0.9998, 0.5368], ["Si", 0.1663, 0.1671, 0.5378], ["Si", 0.3333, 0.499, 0.5381], ["Si", 0.4996, 0.8344, 0.5374], ["Si", 0.5003, 0.3331, 0.5385], ["Si", 0.6663, 0.6682, 0.5386], ["Si", 0.8327, 0.9987, 0.5379], ["Si", 0.6673, 0.1679, 0.5389], ["Si", 0.8328, 0.5004, 0.5382], ["Si", 0.0003, 0.833, 0.5374], ["Si", 0.0001, 0.3328, 0.5382], ["C", 0.1667, 0.5, 0.5244], ["C", 0.3333, 0.8333, 0.5244], ["C", 0.1667, 1.0, 0.5244], ["C", 0.3333, 0.3333, 0.5244], ["C", 0.5, 0.6667, 0.5244], ["C", 0.5, 0.1667, 0.5244], ["C", 0.6667, 0.5, 0.5244], ["C", 0.8333, 0.8333, 0.5244], ["C", 0.6667, 1.0, 0.5244], ["C", 0.8333, 0.3333, 0.5244], ["C", 0.0, 0.6667, 0.5244], ["C", 0.0, 0.1667, 0.5244], ["Si", 0.1667, 0.5, 0.4834], ["Si", 0.3333, 0.8333, 0.4834], ["Si", 0.1667, 1.0, 0.4834], ["Si", 0.3333, 0.3333, 0.4834], ["Si", 0.5, 0.6667, 0.4834], ["Si", 0.5, 0.1667, 0.4834], ["Si", 0.6667, 0.5, 0.4834], ["Si", 0.8333, 0.8333, 0.4834], ["Si", 0.6667, 1.0, 0.4834], ["Si", 0.8333, 0.3333, 0.4834], ["Si", 0.0, 0.6667, 0.4834], ["Si", 0.0, 0.1667, 0.4834], ["C", 0.1667, 0.6667, 0.4698], ["C", 0.3333, 0.0, 0.4698], ["C", 0.1667, 0.1667, 0.4698], ["C", 0.3333, 0.5, 0.4698], ["C", 0.5, 0.8333, 0.4698], ["C", 0.5, 0.3333, 0.4698], ["C", 0.6667, 0.6667, 0.4698], ["C", 0.8333, 0.0, 0.4698], ["C", 0.6667, 0.1667, 0.4698], ["C", 0.8333, 0.5, 0.4698], ["C", 0.0, 0.8333, 0.4698], ["C", 0.0, 0.3333, 0.4698], ["Si", 0.1667, 0.6667, 0.429], ["Si", 0.3333, 0.0, 0.429], ["Si", 0.1667, 0.1667, 0.429], ["Si", 0.3333, 0.5, 0.429], ["Si", 0.5, 0.8333, 0.429], ["Si", 0.5, 0.3333, 0.429], ["Si", 0.6667, 0.6667, 0.429], ["Si", 0.8333, 0.0, 0.429], ["Si", 0.6667, 0.1667, 0.429], ["Si", 0.8333, 0.5, 0.429], ["Si", 0.0, 0.8333, 0.429], ["Si", 0.0, 0.3333, 0.429], ["C", 1.0, 0.5, 0.4155], ["C", 0.1667, 0.8333, 0.4155], ["C", 0.0, 0.0, 0.4155], ["C", 0.1667, 0.3333, 0.4155], ["C", 0.3333, 0.6667, 0.4155], ["C", 0.3333, 0.1667, 0.4155], ["C", 0.5, 0.5, 0.4155], ["C", 0.6667, 0.8333, 0.4155], ["C", 0.5, 1.0, 0.4155], ["C", 0.6667, 0.3333, 0.4155], ["C", 0.8333, 0.6667, 0.4155], ["C", 0.8333, 0.1667, 0.4155], ["Si", 1.0, 0.5, 0.3746], ["Si", 0.1667, 0.8333, 0.3746], ["Si", 0.0, 0.0, 0.3746], ["Si", 0.1667, 0.3333, 0.3746], ["Si", 0.3333, 0.6667, 0.3746], ["Si", 0.3333, 0.1667, 0.3746], ["Si", 0.5, 0.5, 0.3746], ["Si", 0.6667, 0.8333, 0.3746], ["Si", 0.5, 1.0, 0.3746], ["Si", 0.6667, 0.3333, 0.3746], ["Si", 0.8333, 0.6667, 0.3746], ["Si", 0.8333, 0.1667, 0.3746], ["C", 0.1667, 0.6667, 0.361], ["C", 0.3333, 0.0, 0.361], ["C", 0.1667, 0.1667, 0.361], ["C", 0.3333, 0.5, 0.361], ["C", 0.5, 0.8333, 0.361], ["C", 0.5, 0.3333, 0.361], ["C", 0.6667, 0.6667, 0.361], ["C", 0.8333, 0.0, 0.361], ["C", 0.6667, 0.1667, 0.361], ["C", 0.8333, 0.5, 0.361], ["C", 0.0, 0.8333, 0.361], ["C", 0.0, 0.3333, 0.361], ["H", 0.1667, 0.6667, 0.3378], ["H", 0.3333, 0.0, 0.3378], ["H", 0.1667, 0.1667, 0.3378], ["H", 0.3333, 0.5, 0.3378], ["H", 0.5, 0.8333, 0.3378], ["H", 0.5, 0.3333, 0.3378], ["H", 0.6667, 0.6667, 0.3378], ["H", 0.8333, 0.0, 0.3378], ["H", 0.6667, 0.1667, 0.3378], ["H", 0.8333, 0.5, 0.3378], ["H", 0.0, 0.8333, 0.3378], ["H", 0.0, 0.3333, 0.3378], ["Si", 0.9939, 0.4972, 0.9996], ["Si", 0.1693, 0.8297, 0.999], ["Si", 0.0022, 0.0003, 0.9987], ["Si", 0.1664, 0.33, 0.0022], ["Si", 0.3325, 0.6691, 0.0027], ["Si", 0.336, 0.1661, 0.0002], ["Si", 0.5007, 0.4974, 0.0002], ["Si", 0.6658, 0.8305, 0.0015], ["Si", 0.5114, 0.0008, 0.9998], ["Si", 0.6684, 0.3344, 0.9995], ["Si", 0.8254, 0.6622, 0.9981], ["Si", 0.8384, 0.1663, 0.0018], ["C", 0.1633, 0.6637, 0.0138], ["C", 0.3369, 0.9977, 0.0118], ["C", 0.1681, 0.1648, 0.0145], ["C", 0.3334, 0.4995, 0.0127], ["C", 0.5007, 0.8314, 0.0151], ["C", 0.5014, 0.3329, 0.0138], ["C", 0.6638, 0.6641, 0.0142], ["C", 0.8336, 0.9971, 0.0139], ["C", 0.6722, 0.1697, 0.0137], ["C", 0.8321, 0.5013, 0.0138], ["C", 0.0006, 0.8308, 0.0106], ["C", 0.0027, 0.3349, 0.0142], ["Si", 0.1652, 0.6662, 0.0546], ["Si", 0.3338, 0.9993, 0.0537], ["Si", 0.1666, 0.1659, 0.0547], ["Si", 0.3335, 0.4997, 0.0546], ["Si", 0.5003, 0.8333, 0.0551], ["Si", 0.5008, 0.3338, 0.0544], ["Si", 0.6659, 0.6655, 0.0546], ["Si", 0.8333, 0.9993, 0.0545], ["Si", 0.6678, 0.1675, 0.0544], ["Si", 0.8329, 0.5005, 0.0541], ["Si", 0.0001, 0.8326, 0.0533], ["Si", 0.0003, 0.3339, 0.0548], ["C", 0.1667, 0.5, 0.0679], ["C", 0.3333, 0.8333, 0.0679], ["C", 0.1667, 1.0, 0.0679], ["C", 0.3333, 0.3333, 0.0679], ["C", 0.5, 0.6667, 0.0679], ["C", 0.5, 0.1667, 0.0679], ["C", 0.6667, 0.5, 0.0679], ["C", 0.8333, 0.8333, 0.0679], ["C", 0.6667, 1.0, 0.0679], ["C", 0.8333, 0.3333, 0.0679], ["C", 0.0, 0.6667, 0.0679], ["C", 0.0, 0.1667, 0.0679], ["Si", 0.1667, 0.5, 0.1088], ["Si", 0.3333, 0.8333, 0.1088], ["Si", 0.1667, 1.0, 0.1088], ["Si", 0.3333, 0.3333, 0.1088], ["Si", 0.5, 0.6667, 0.1088], ["Si", 0.5, 0.1667, 0.1088], ["Si", 0.6667, 0.5, 0.1088], ["Si", 0.8333, 0.8333, 0.1088], ["Si", 0.6667, 1.0, 0.1088], ["Si", 0.8333, 0.3333, 0.1088], ["Si", 0.0, 0.6667, 0.1088], ["Si", 0.0, 0.1667, 0.1088], ["C", 0.1667, 0.6667, 0.1225], ["C", 0.3333, 0.0, 0.1225], ["C", 0.1667, 0.1667, 0.1225], ["C", 0.3333, 0.5, 0.1225], ["C", 0.5, 0.8333, 0.1225], ["C", 0.5, 0.3333, 0.1225], ["C", 0.6667, 0.6667, 0.1225], ["C", 0.8333, 0.0, 0.1225], ["C", 0.6667, 0.1667, 0.1225], ["C", 0.8333, 0.5, 0.1225], ["C", 0.0, 0.8333, 0.1225], ["C", 0.0, 0.3333, 0.1225], ["Si", 0.1667, 0.6667, 0.1633], ["Si", 0.3333, 0.0, 0.1633], ["Si", 0.1667, 0.1667, 0.1633], ["Si", 0.3333, 0.5, 0.1633], ["Si", 0.5, 0.8333, 0.1633], ["Si", 0.5, 0.3333, 0.1633], ["Si", 0.6667, 0.6667, 0.1633], ["Si", 0.8333, 0.0, 0.1633], ["Si", 0.6667, 0.1667, 0.1633], ["Si", 0.8333, 0.5, 0.1633], ["Si", 0.0, 0.8333, 0.1633], ["Si", 0.0, 0.3333, 0.1633], ["C", 1.0, 0.5, 0.1767], ["C", 0.1667, 0.8333, 0.1767], ["C", 0.0, 0.0, 0.1767], ["C", 0.1667, 0.3333, 0.1767], ["C", 0.3333, 0.6667, 0.1767], ["C", 0.3333, 0.1667, 0.1767], ["C", 0.5, 0.5, 0.1767], ["C", 0.6667, 0.8333, 0.1767], ["C", 0.5, 1.0, 0.1767], ["C", 0.6667, 0.3333, 0.1767], ["C", 0.8333, 0.6667, 0.1767], ["C", 0.8333, 0.1667, 0.1767], ["Si", 1.0, 0.5, 0.2177], ["Si", 0.1667, 0.8333, 0.2177], ["Si", 0.0, 0.0, 0.2177], ["Si", 0.1667, 0.3333, 0.2177], ["Si", 0.3333, 0.6667, 0.2177], ["Si", 0.3333, 0.1667, 0.2177], ["Si", 0.5, 0.5, 0.2177], ["Si", 0.6667, 0.8333, 0.2177], ["Si", 0.5, 1.0, 0.2177], ["Si", 0.6667, 0.3333, 0.2177], ["Si", 0.8333, 0.6667, 0.2177], ["Si", 0.8333, 0.1667, 0.2177], ["C", 0.1667, 0.6667, 0.2313], ["C", 0.3333, 0.0, 0.2313], ["C", 0.1667, 0.1667, 0.2313], ["C", 0.3333, 0.5, 0.2313], ["C", 0.5, 0.8333, 0.2313], ["C", 0.5, 0.3333, 0.2313], ["C", 0.6667, 0.6667, 0.2313], ["C", 0.8333, 0.0, 0.2313], ["C", 0.6667, 0.1667, 0.2313], ["C", 0.8333, 0.5, 0.2313], ["C", 0.0, 0.8333, 0.2313], ["C", 0.0, 0.3333, 0.2313], ["H", 0.1667, 0.6667, 0.2544], ["H", 0.3333, 0.0, 0.2544], ["H", 0.1667, 0.1667, 0.2544], ["H", 0.3333, 0.5, 0.2544], ["H", 0.5, 0.8333, 0.2544], ["H", 0.5, 0.3333, 0.2544], ["H", 0.6667, 0.6667, 0.2544], ["H", 0.8333, 0.0, 0.2544], ["H", 0.6667, 0.1667, 0.2544], ["H", 0.8333, 0.5, 0.2544], ["H", 0.0, 0.8333, 0.2544], ["H", 0.0, 0.3333, 0.2544], ["N", 0.0637, 0.804, 0.8368], ["O", 0.1256, 0.0187, 0.871], ["O", 0.5068, 0.6968, 0.9241], ["P", 0.8765, 0.0373, 0.7412], ["P", 0.2627, 0.7485, 0.9444], ["Al", 0.3223, 0.5661, 0.8488], ["Al", 0.3468, 0.6425, 0.9042], ["O", 0.1826, 0.8108, 0.9618], ["N", 0.2035, 0.0857, 0.8169], ["O", 0.8393, 0.0974, 0.715], ["P", 0.2589, 0.2286, 0.7972], ["Al", 0.8769, 0.767, 0.8274], ["N", 0.4737, 0.1652, 0.7243], ["Al", 0.9417, 0.6176, 0.7756], ["N", 0.3997, 0.285, 0.7792], ["O", 0.47, 0.0171, 0.6279], ["O", 0.9303, 0.9607, 0.8328], ["Al", 0.1588, 0.3265, 0.6653], ["Al", 0.6202, 0.3571, 0.7136], ["N", 0.9808, 0.7766, 0.6821], ["N", 0.8437, 0.8741, 0.7402], ["O", 0.8304, 0.6764, 0.7933], ["N", 0.3555, 0.9742, 0.7783], ["N", 0.1034, 0.2234, 0.8523], ["N", 0.1669, 0.305, 0.7979], ["P", 0.4872, 0.5389, 0.6893], ["O", 0.4887, 0.4917, 0.963], ["O", 0.2478, 0.4793, 0.8842], ["O", 0.8198, 0.5129, 0.9117], ["O", 0.0269, 0.3675, 0.6804], ["O", 0.0112, 0.9868, 0.6257], ["O", 0.5814, 0.0286, 0.8421], ["Al", 0.845, 0.2298, 0.6917], ["N", 0.6846, 0.3871, 0.6331], ["Al", 0.4098, 0.8899, 0.8582], ["Al", 0.867, 0.5403, 0.6446], ["N", 0.9972, 0.1941, 0.9183], ["O", 0.713, 0.0012, 0.918], ["O", 0.1395, 0.4686, 0.8344], ["P", 0.1707, 0.1641, 0.719], ["N", 0.9006, 0.2408, 0.8182], ["N", 0.8774, 0.4216, 0.7693], ["Al", 0.7666, 0.1287, 0.8438], ["Al", 0.6445, 0.6648, 0.9442], ["O", 0.1219, 0.7379, 0.7809], ["Al", 0.9811, 0.8325, 0.719], ["N", 0.0075, 0.0244, 0.9623], ["O", 0.5732, 0.8629, 0.793], ["O", 0.9776, 0.49, 0.9648], ["Al", 0.3446, 0.3211, 0.9472], ["P", 0.6357, 0.6142, 0.8535], ["Al", 0.8241, 0.4156, 0.9422], ["O", 0.5525, 0.6279, 0.7727], ["N", 0.1956, 0.8532, 0.6283], ["O", 0.3073, 0.8752, 0.7212], ["O", 0.1668, 0.3249, 0.6284], ["P", 0.3343, 0.024, 0.709], ["N", 0.0064, 0.7666, 0.8943], ["N", 0.1789, 0.0167, 0.7214], ["O", 0.4038, 0.7324, 0.8698], ["P", 0.7557, 0.0063, 0.6485], ["P", 0.0089, 0.1625, 0.9524], ["O", 0.6741, 0.3399, 0.9648], ["O", 0.7865, 0.6505, 0.9641], ["Al", 0.5664, 0.883, 0.941], ["N", 0.7957, 0.3493, 0.7131], ["O", 0.5127, 0.4985, 0.629], ["O", 0.6813, 0.7343, 0.8321], ["P", 0.1133, 0.8554, 0.8694], ["O", 0.3344, 0.4492, 0.6768], ["Al", 0.1636, 0.293, 0.8923], ["O", 0.6225, 0.1607, 0.7871], ["P", 0.4695, 0.7023, 0.7864], ["P", 0.3254, 0.0038, 0.6416], ["Al", 0.7428, 0.6784, 0.7566], ["O", 0.1233, 0.1776, 0.6885], ["O", 0.392, 0.858, 0.926], ["O", 0.1626, 0.3117, 0.9642], ["O", 0.3075, 0.1244, 0.6258], ["O", 0.5498, 0.9965, 0.9667], ["O", 0.3575, 0.6935, 0.7646], ["P", 0.0859, 0.0692, 0.8425], ["P", 0.9208, 0.4446, 0.7359], ["O", 0.849, 0.6897, 0.6283], ["P", 0.5324, 0.3719, 0.6482], ["O", 0.4807, 0.5662, 0.7214], ["O", 0.3295, 0.6875, 0.967], ["O", 0.8534, 0.1372, 0.6274], ["O", 0.8381, 0.1612, 0.8769], ["Al", 0.4476, 0.733, 0.6531], ["N", 0.0092, 0.5197, 0.6275], ["N", 0.9969, 0.6473, 0.6736], ["O", 0.7976, 0.2685, 0.9202], ["O", 0.2718, 0.9029, 0.8765], ["O", 0.3997, 0.6151, 0.8136], ["O", 0.3005, 0.3035, 0.7289], ["O", 0.8307, 0.0921, 0.7675], ["O", 0.7397, 0.6951, 0.9102], ["Al", 0.1607, 0.6802, 0.6432], ["O", 0.839, 0.9478, 0.6654], ["O", 0.3408, 0.1814, 0.9657], ["O", 0.3257, 0.6741, 0.6243], ["N", 0.0825, 0.5488, 0.7299], ["O", 0.7098, 0.0896, 0.6693], ["O", 0.0519, 0.1408, 0.7423], ["O", 0.6309, 0.4702, 0.7444], ["Al", 0.2094, 0.8824, 0.8071], ["O", 0.2723, 0.6782, 0.6733], ["P", 0.8291, 0.154, 0.9098], ["Al", 0.1015, 0.5663, 0.6914], ["Al", 0.4996, 0.9782, 0.8024], ["P", 0.8423, 0.6486, 0.8968], ["O", 0.2984, 0.2937, 0.9123], ["Al", 0.8119, 0.2359, 0.783], ["P", 0.0717, 0.3113, 0.825], ["O", 0.1844, 0.6259, 0.9227], ["O", 0.6572, 0.8162, 0.9658], ["O", 0.4798, 0.5155, 0.8591], ["O", 0.3407, 0.8515, 0.8241], ["O", 0.552, 0.6881, 0.6749], ["N", 0.3435, 0.0239, 0.6748], ["O", 0.9037, 0.6729, 0.7418], ["Al", 0.9313, 0.8537, 0.6518], ["Al", 0.2758, 0.8017, 0.7565], ["N", 0.5858, 0.4604, 0.6825], ["Al", 0.4515, 0.4396, 0.7501], ["Al", 0.4693, 0.1554, 0.7651], ["N", 0.7751, 0.6096, 0.862], ["N", 0.6269, 0.8741, 0.6304], ["O", 0.8826, 0.1807, 0.9663]]}, "definitions": "The barrier for holes is the channel's valence edge less the insulator's, and that for electrons is the insulator's conduction edge less the channel's. By our own rule, the glass's valence edge passes over one filled level for every 20 anions, which in oxides usually puts it 0.2 to 0.7 eV under the highest, and with nitrogen can put it further. Its conduction edge passes over up to as many empty levels that are spread over fewer than ten atoms.", "run_times": ["r²SCAN and HSE06 on the channel's crystal (8 atoms): 8 s on 16 vCPUs (Intel Xeon).", "melt, quench and vibrations of the glass with PET-MAD, 6 runs (119 atoms): 1,850 to 2,402 s each on 4 vCPUs (AMD EPYC).", "r²SCAN relaxation of the glass in the DFT code, with no result: 1,349 s on 16 vCPUs (Intel Xeon).", "r²SCAN relaxation of the glass in the DFT code, 5 runs (119 atoms): 199 to 255 s each on 16 vCPUs (AMD EPYC, Intel Xeon).", "levels of the glass in the DFT code, once with HSE06 and twice with dielectric-dependent PBE0, 5 runs (119 atoms): 127 to 495 s each on 16 vCPUs (AMD EPYC, Intel Xeon).", "melt and quench of the insulator on the channel with PET-MAD, 10 runs (298 atoms): 1,329 to 3,364 s each on 16 vCPUs (AMD EPYC).", "r²SCAN relaxation of the stack in the DFT code, 10 runs (394 atoms): 224 to 762 s each on 16 vCPUs (AMD EPYC, Intel Xeon)."]}